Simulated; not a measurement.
{"formula": "C8H15N3S", "space_group": "P-1", "property": "spin–orbit splittings at the band edges", "method": {"name": "r²SCAN with spin–orbit coupling", "program": "dft", "known_error": "In our tests on 11 semiconductors with no atom heavier than tellurium, r²SCAN's split-off energies were typically 5% under the measured ones (in Carrier and Wei, arXiv:cond-mat/0403409), while its gaps are usually too narrow, and its spin splittings have had only one test against measurement (Sakano et al., arXiv:1205.3005)."}, "notes": ["The bands, and so the gap, were made self-consistent with spin–orbit coupling, with no atom moved.", "The crystal has an inversion, which with time reversal keeps every level twofold, so no band's spins are split.", "Coordinates of k are in the reciprocal axes of the conventional cell.", "The remaining notes are on the crystal's structure and ground state.", "In a crystal of molecules, the gap in r²SCAN+rVV10 was typically 35 to 45% narrower than by G₀W₀ in our tests."], "structure": {"cell": {"a": 5.858, "b": 7.961, "c": 10.659, "alpha": 82.79, "beta": 88.25, "gamma": 69.46}, "sites": [["C", "2i", 0.036, 0.3728, 0.2632], ["C", "2i", 0.0648, 0.7324, 0.9326], ["C", "2i", 0.1085, 0.7206, 0.4107], ["C", "2i", 0.1645, 0.6503, 0.8105], ["C", "2i", 0.1555, 0.0943, 0.0928], ["C", "2i", 0.2654, 0.2113, 0.2834], ["C", "2i", 0.3569, 0.1282, 0.161], ["C", "2i", 0.386, 0.4785, 0.8356], ["H", "2i", 0.0148, 0.6332, 0.9978], ["H", "2i", 0.1014, -0.0091, 0.1509], ["H", "2i", 0.1654, 0.0413, 0.5753], ["H", "2i", 0.2106, 0.7575, 0.9799], ["H", "2i", 0.2189, 0.7524, 0.7502], ["H", "2i", 0.2448, 0.2063, 0.6414], ["H", "2i", 0.2231, 0.0412, 0.0038], ["H", "2i", 0.2247, 0.1089, 0.3502], ["H", "2i", 0.3277, 0.4613, 0.4001], ["H", "2i", 0.3408, 0.3768, 0.9], ["H", "2i", 0.4105, 0.2415, 0.3268], ["H", "2i", 0.4251, 0.2198, 0.0986], ["H", "2i", 0.4519, 0.4191, 0.7489], ["H", "2i", 0.5115, 0.0024, 0.1836], ["H", "2i", 0.533, 0.5068, 0.8791], ["N", "2i", 0.011, 0.4744, 0.6949], ["N", "2i", 0.1163, 0.161, 0.6122], ["N", "2i", 0.1608, 0.5555, 0.374], ["S", "2i", 0.3297, 0.7728, 0.4788]], "relaxed_in": "r²SCAN+rVV10", "starting_structure": "a measured one from the Crystallography Open Database"}, "values": {"r²SCAN_gap_without_the_coupling_eV": 3.3, "r²SCAN_gap_with_the_coupling_eV": 3.3, "valence_top_at": "zone-boundary point k = (0, 0, 0.5)", "conduction_bottom_at": "zone-boundary point k = (0.5, 0.5, 0)", "valence_spin_splitting_meV": 0, "valence_spin_splitting_coefficient_α_eV_Å": 0, "conduction_spin_splitting_meV": 0, "conduction_spin_splitting_coefficient_α_eV_Å": 0}, "ground_state": {"method": "r²SCAN+rVV10", "program": "dft", "energy_above_hull_meV_per_atom": 135, "magnetic_order": "none"}, "notes_on_the_results": {"notes": ["Without the coupling, neither edge is a threefold level that lies clear of the other bands, so no split-off energy is given.", "The remaining notes are on the crystal's structure and ground state.", "Its volume ends 6% smaller than in the measured structure from which it began. The calculation leaves out thermal and zero-point expansion."]}, "run_times": {"this_property": ["r²SCAN single point, 2 runs (54 atoms): 8 s (24 k-points) and 18 s (96 k-points) on 16 vCPUs (Intel Xeon).", "r²SCAN single point with band energies, 3 runs (54 atoms, 24 k-points): from 14 s (bands at 30 k-points) to 24 s (bands at 60 k-points) on 16 vCPUs (Intel Xeon), summing to 58 s.", "r²SCAN+SOC single point with band energies (54 atoms, 24 k-points, with a search for the band edges over many further k-points): 43 s on 16 vCPUs (Intel Xeon).", "Together these used 34 vCPU-minutes."]}}